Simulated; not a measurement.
{"formula": "BaEu6H2Si3B6O26", "space_group": "P6mm", "property": "orbital make-up of the electronic states", "method": {"name": "r²SCAN, with Löwdin's projections of the states", "program": "our DFT code", "known_error": "In our tests on 61 crystals, our DFT code and VASP agreed within 0.05 eV on a centre and 1 point on a share nine times in ten, but another choice of orbitals often changes a share by 10 to 60% of itself, and typically moves a centre by 0.1 eV, or by 0.3 for an early metal's d and 0.7 for a metal's p."}, "notes": ["Our DFT code projects the states on free atoms' orbitals, made orthogonal by Löwdin's method, and our own script averages over energy, so counts and shares are approximate.", "A shell's centre is the mean energy of the middle 80% of its filled states, over all its element's atoms, and its marks are the means around their 10% and 90% points. Its count includes its share of the bonds, so a formally empty shell has one too.", "What a shell has below the lowest energy that is counted, as in the 2s bands of N, O and F, is left out, so its count can be short.", "Energies are from the valence-band top, and states are counted down to −12 eV, or −17 for Ba 5p. A shell may have gaps between its marks, so its centre is a mean and needn't be a level. Weight in a distant band can pull a mark far out, and the centre too.", "The shares of the highest filled and the lowest empty state are means over any states that are degenerate with them. Those within 0.3 eV can differ, since a flatter band nearby can outweigh that state.", "The rest of the states lies in shells that aren't named, such as most elements' outer s, or in no orbital, as between the atoms. Most metals' empty p shells aren't projected on, so their neighbours' counts and shares take in part of that weight.", "The empty d shell of Ba is projected on for the shares, and not for the counts.", "The d shells of Ba and Eu are wide enough to take in part of the neighbours' states, so their weight in the filled states can be too high.", "These states are calculated without spin–orbit coupling, which would split Ba 5p and Eu 4f.", "The remaining notes are on the crystal's structure and ground state.", "r²SCAN puts Eu's filled 4f levels too high, which narrows the gap of a compound of divalent Eu or closes it, and its volume can be 5% too small. It also binds trivalent Eu too weakly, by about 0.6 eV for each Eu atom beyond its usual error, in our test against measurement.", "Beside the open 4f shell of trivalent Ce, Eu or Yb, the gap in r²SCAN usually opens at the 4f levels, and was 4 to 8 times too narrow in our tests on five oxides.", "r²SCAN can choose the wrong magnetic order, or give one to a crystal that really has none."], "caution": "The crystal's structure or ground state is in some doubt; see the notes after the results.", "values": {"filled_shells": {"Ba 5p": {"electrons_per_atom": 5.9, "centre_eV": -10.65, "lower_mark_eV": -10.8, "upper_mark_eV": -9.9}, "Eu 5d": {"electrons_per_atom": 1.1, "centre_eV": -3.01, "lower_mark_eV": -5.6, "upper_mark_eV": -1.1}, "Eu 4f": {"electrons_per_atom": 6.2, "centre_eV": -0.86, "lower_mark_eV": -1.7, "upper_mark_eV": -0.3}, "H 1s": {"electrons_per_atom": 0.3, "centre_eV": -5.49, "lower_mark_eV": -6.0, "upper_mark_eV": -4.5}, "Si 3p": {"electrons_per_atom": 0.9, "centre_eV": -4.33, "lower_mark_eV": -6.3, "upper_mark_eV": -2.5}, "B 2p": {"electrons_per_atom": 1.0, "centre_eV": -5.36, "lower_mark_eV": -7.9, "upper_mark_eV": -3.1}, "O 2p": {"electrons_per_atom": 4.9, "centre_eV": -2.78, "lower_mark_eV": -6.1, "upper_mark_eV": -0.7}}, "shares_within_0.3_eV_of_the_valence_band_top_percent": {"Eu 4f": 56, "O 2p": 41, "Eu 5d": 1, "the rest": 2}, "shares_within_0.3_eV_of_the_conduction_band_bottom_percent": {"Eu 4f": 86, "O 2p": 11, "Eu 5d": 1, "the rest": 1}, "shares_of_the_highest_filled_state_percent": {"O 2p": 65, "Eu 4f": 32, "Eu 5d": 1, "the rest": 2}, "shares_of_the_lowest_empty_state_percent": {"Eu 4f": 93, "O 2p": 5, "the rest": 2}, "other_spins_edge_below_the_valence_band_top_eV": 0.26, "other_spins_edge_above_the_conduction_band_bottom_eV": 3.88, "top_and_bottom_have_opposite_spins": false}, "structure": {"cell": {"a": 10.789, "c": 4.747}, "sites": [["Ba", "1a", 0, 0, 0.0089], ["Eu", "6e", 0.2156, 0.7844, 0.0136], ["H", "2b", "1/3", "2/3", 0.4401], ["Si", "3c", 0.5, 0, 0.5693], ["B", "6d", 0.2501, 0, 0.4991], ["O", "2b", "1/3", "2/3", 0.2354], ["O", "6d", 0.2614, 0, 0.7959], ["O", "6d", 0.3797, 0, 0.3523], ["O", "6e", 0.1262, 0.8738, 0.378], ["O", "6e", 0.4281, 0.5719, 0.7596]], "relaxed_in": "r²SCAN", "starting_structure": "a measured one from the Crystallography Open Database"}, "ground_state": {"method": "r²SCAN", "program": "our DFT code", "energy_above_hull_meV_per_atom": 0, "magnetic_order": "ferromagnetic", "kind_of_order_is_decided_in_this_method": false}, "notes_on_the_results": {"notes": ["The highest energy at which Ba 5p holds most of the states is −10.56 eV, and the next band begins 1.00 eV above that.", "The remaining notes are on the crystal's structure and ground state.", "Its Eu has a moment of about 6 μB, which marks it as trivalent, or nearly so. The real trivalent ion has no moment in its ground state, since its orbital moment, which is left out here, cancels its spin. r²SCAN also puts its one empty majority-spin 4f level at or just above the Fermi level, which closes any real gap or makes it far too narrow.", "The magnetic order is undecided, since the lowest states are too close to rank with confidence.", "The gap depends on the order: in r²SCAN and on the same k-points, another state, with opposed spins and no net moment, has a gap that is 0.07 eV wider."]}, "run_times": {"this_property": ["Our DFT code, r²SCAN single point with density of states, 2 runs (44 atoms, 54 k-points, 432-point k-mesh for the density of states, spin-polarised): 4.2 to 4.5 min each on 16 vCPUs (AMD EPYC).", "Of these, the runs added for the analysis of the shells (methods run: r²SCAN) used 73 vCPU-minutes.", "Of these, the runs added for the analysis of the band edges (methods run: r²SCAN) used 66 vCPU-minutes.", "A calculation may also rest on runs that weren't added for it."]}}